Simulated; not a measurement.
{"material": "Pm-3m RuAl(100) on R-3m Bi(01-12)", "family": "joints between two conductors", "design": {"substrate": "Bi", "film": "RuAl", "fit": 1}, "method": "One abrupt interface between two stoichiometric slabs in vacuum, at 0 K, with the film strained to the substrate. Indices are on the axes of each space group's standard setting. Each crystal was relaxed beforehand in r²SCAN+rVV10 in VASP. The learned potential PET-MAD ranked its faces and endings, and with D3 chose the arrangement, and but for magnetic metals and some other magnets set the film's thinning and inner displacements and each slab's far face, which DFT holds as they are. r²SCAN+rVV10 in our DFT code (PAW, 480 eV, dipole correction) relaxed up to 6 Å on each side of the interface, and the same atoms of each slab alone, for up to three pairs of endings. The values are those of the pair with the highest work of separation less the cost of its two cuts, which is the potential's less what the bare slabs gain in DFT.", "check_against_measurements": {"summary": "The works were compared with published values for 30 pairs. The 6 pairs of solid elements, whose values rest on estimated surface energies, were 0.27 J/m² off (root mean square), but the 24 of a metal on a carbide, nitride or boride, mostly measured as liquid drops and then raised by 28% (the median by which the solid metals' calculated surface energies exceed their liquids' measured surface tensions), were 1.3 J/m² too high on average, and their differences hardly beat predicting none (1.15 against 1.26 J/m²). The work functions of 41 faces, nearly all of elements, were 0.31 eV off, and 0.11 eV too low on average. Works between other compounds, and the distance, are unchecked. About a fifth of the library was added after this comparison: most of its magnets, ordered alloys and semimetals, every crystal of over 24 atoms, and those with Pr, Nd or a noble gas.", "properties": {"work of separation": {"bar": "missed, with an error in a change of 1.18 J/m², against a bar of 0.45 and 1.44 for predicting no change", "least_change_taken_as_resolved": "1.45 J/m²"}, "contact potential": {"bar": "missed, with an error in a change of 0.41 eV, against a bar of 0.30 and 0.82 for predicting no change", "least_change_taken_as_resolved": "0.45 eV"}}}, "warnings": ["So thin a slab of Bi(01-12) tends to pair its four planes into two bilayers, and then lacks the bulk's interior.", "Nothing tests how far the two crystals would react in time, or whether this interface could be grown. Other faces, endings or oxygen contents can give very different values."], "caution": "Some of these results are doubtful; see the notes after them.", "substrate": {"formula": "Bi", "space_group": "R-3m", "lattice_lengths_A": [4.524, 4.524, 12.052], "face": "(01-12)", "cells_in_the_ending": 1, "outer_planes_before_relaxing": "Bi₂, Bi₂ at 3.4 Å", "bare_work_function_eV": 4.09}, "film": {"formula": "RuAl", "space_group": "Pm-3m", "lattice_lengths_A": [2.979, 2.979, 2.979], "face": "(100)", "cells_in_the_ending": 1, "outer_planes_before_relaxing": "Ru, Al at 1.5 Å, Ru at 3.0 Å", "on_the_relaxed_bare_face": "each element's outermost atom lies at a depth of 0.0 Å for Ru and 1.4 Å for Al", "note": "The lattice lengths are the unstrained crystal's, and the bare levels the strained film's.", "bare_work_function_eV": 4.42}, "fit": "5 cells of RuAl(100) on 2 of Bi(01-12), with [02-1] along [20-2-1], in 43.4 Å² and 56 atoms; the film is strained by +1.7% and −4.0% in the plane and +1.4% along its normal", "values": {"work_of_separation_J_per_m2": 3.35, "shortest_distance_across_A": 2.67, "contact_potential_eV": 0.33}, "standard_errors": {"contact_potential_eV": 0.06}, "definitions": {"work_of_separation_J_per_m2": "The energy to part the interface into two relaxed slabs, with the film still strained.", "shortest_distance_across_A": "The shortest distance between an atom of the substrate and one of the film.", "contact_potential_eV": "The film's work function less the substrate's, on the bare faces that join.", "standard_errors": "Rough allowances for tied endings, a field in a slab, charge in r²SCAN's bands or a semimetal's gap on the k-mesh. They aren't statistical, and leave out the method's own error."}, "search": ["the learned potential PET-MAD, with D3's dispersion, relaxed 32 placings of 2 pairs of endings, and has a work of separation of 3.38 J/m² for this one", "Bi ends, before relaxing and in one cell of its face, in Bi₂, Bi₂ at 3.4 Å", "RuAl ends, before relaxing and in one cell of its face, in Ru, Al at 1.5 Å, Ru at 3.0 Å"], "other_endings": [], "bonding": "shortest distance across 2.67 Å (Ru–Bi, the film's atom first); contacts within 1.17 times their covalent radii and 0.7 Å of both atoms' shortest: Ru–Bi 36.9 per nm² at 2.67–3.20 Å", "structure": {"cell_A": [[4.524, 4.792, 0.0], [-4.524, 4.792, 0.0], [0.0, 0.0, 35.84]], "symbols": "Bi Bi Bi Bi Bi Bi Bi Bi Bi Bi Bi Bi Bi Bi Bi Bi Al Ru Al Ru Al Ru Al Ru Al Ru Al Ru Al Ru Al Ru Al Ru Al Ru Al Ru Al Ru Al Ru Al Ru Al Ru Al Ru Al Ru Al Ru Al Ru Al Ru", "substrate_atoms": 16, "positions_from_the_learned_potential_A": [[-0.01, 3.03, 6.96], [-2.27, 5.05, 7.02], [-2.27, 5.34, 10.07], [-0.01, 2.61, 10.04], [0.05, 7.77, 13.34], [-2.2, 4.99, 13.32], [-1.15, 5.51, 16.63], [0.48, 2.13, 16.65], [-0.01, 7.82, 6.96], [2.25, 5.05, 7.02], [2.25, 5.34, 10.07], [-0.01, 7.4, 10.04], [-0.0, 2.93, 13.3], [2.27, 4.95, 13.33], [1.95, 5.05, 16.67], [0.33, 8.42, 16.69], [-0.94, 5.75, 28.88], [2.68, 2.87, 27.58], [-0.94, 5.75, 26.03], [2.68, 2.88, 24.56], [-0.94, 5.75, 23.06], [2.68, 2.88, 21.57], [-0.94, 5.8, 20.09], [2.67, 2.88, 18.36], [1.78, 4.79, 28.88], [0.87, 6.71, 27.58], [1.78, 4.79, 26.03], [0.87, 6.71, 24.56], [1.77, 4.79, 23.06], [0.88, 6.71, 21.57], [1.78, 4.75, 20.08], [0.88, 6.66, 18.6], [-1.84, 2.88, 28.88], [-2.75, 4.79, 27.58], [-1.84, 2.88, 26.03], [-2.75, 4.79, 24.56], [-1.84, 2.88, 23.06], [-2.75, 4.8, 21.56], [-1.84, 2.88, 20.04], [-2.77, 4.83, 18.64], [0.87, 1.92, 28.88], [-0.03, 3.83, 27.58], [0.87, 1.92, 26.03], [-0.03, 3.83, 24.56], [0.87, 1.92, 23.06], [-0.05, 3.84, 21.57], [0.9, 1.96, 20.07], [-0.04, 3.89, 18.58], [-0.03, 8.63, 28.88], [3.58, 5.75, 27.58], [-0.03, 8.63, 26.03], [3.58, 5.75, 24.56], [-0.03, 8.63, 23.06], [3.59, 5.75, 21.56], [-0.06, 8.59, 20.07], [3.62, 5.72, 18.63]], "relaxed_positions_A": [[-0.01, 3.03, 6.96], [-2.27, 5.05, 7.02], [-2.27, 5.34, 10.07], [-0.01, 2.61, 10.04], [0.02, 7.74, 13.26], [-2.22, 4.95, 13.29], [-1.16, 5.53, 16.64], [0.45, 2.15, 16.67], [-0.01, 7.82, 6.96], [2.25, 5.05, 7.02], [2.25, 5.34, 10.07], [-0.01, 7.4, 10.04], [-0.01, 2.92, 13.25], [2.26, 4.94, 13.29], [1.96, 5.05, 16.7], [0.37, 8.42, 16.71], [-0.93, 5.76, 28.95], [2.68, 2.88, 27.65], [-0.93, 5.76, 26.09], [2.68, 2.88, 24.62], [-0.93, 5.76, 23.12], [2.68, 2.89, 21.63], [-0.93, 5.82, 20.13], [2.68, 2.88, 18.38], [1.78, 4.8, 28.95], [0.88, 6.72, 27.65], [1.78, 4.8, 26.09], [0.87, 6.72, 24.62], [1.78, 4.8, 23.12], [0.89, 6.71, 21.63], [1.78, 4.74, 20.12], [0.89, 6.67, 18.66], [-1.84, 2.89, 28.95], [-2.74, 4.8, 27.65], [-1.84, 2.88, 26.09], [-2.74, 4.8, 24.62], [-1.84, 2.89, 23.12], [-2.75, 4.81, 21.61], [-1.83, 2.88, 20.09], [-2.76, 4.83, 18.69], [0.88, 1.93, 28.95], [-0.03, 3.84, 27.65], [0.88, 1.93, 26.09], [-0.03, 3.84, 24.62], [0.87, 1.93, 23.12], [-0.05, 3.85, 21.62], [0.91, 1.99, 20.11], [-0.06, 3.91, 18.62], [-0.03, 8.64, 28.95], [3.59, 5.76, 27.65], [-0.03, 8.63, 26.09], [3.59, 5.76, 24.62], [-0.02, 8.63, 23.12], [3.6, 5.75, 21.61], [-0.06, 8.58, 20.11], [3.63, 5.72, 18.69]], "largest_force_eV_per_A": 0.025}, "notes_on_the_results": {"warnings": ["Bi has few states at its Fermi level, which its faces, strain or doping can therefore move, and it's calculated without spin–orbit coupling. On this k-mesh its slab shows a gap of 0.11 eV, within which that level is unsure, and the standard errors allow half of it.", "The joined cell has rearranged, moving an atom of Bi in Bi by 1.3 Å, and another search could end elsewhere."]}, "run_times": ["structure search with the learned potential PET-MAD and D3 (56 atoms): 132 s on 16 vCPUs (AMD EPYC).", "r²SCAN+rVV10 relaxation of a slab in our DFT code, 3 runs (16 to 56 atoms): 75 to 346 s each on 16 vCPUs (AMD EPYC, Intel Xeon).", "r²SCAN+rVV10 single point of a slab in our DFT code (56 atoms): 188 s on 60 vCPUs (Intel Xeon).", "r²SCAN+rVV10 single point of a slab in our DFT code, 2 runs (16 to 40 atoms): 67 to 183 s each on 16 vCPUs (Intel Xeon)."]}